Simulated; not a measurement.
{"formula": "Eu2H2IBr", "space_group": "P4mm", "property": "band gap", "method": {"name": "HSE06, without phonons or spin–orbit coupling, but for the values that name the coupling", "program": "our DFT code", "known_error": "In our tests on three rock-salt chalcogenides of divalent europium, HSE06's gap was 1 to 1.5 eV narrower than the measured one, and we have no test on its other compounds."}, "notes": ["The least direct gap is taken within one spin.", "With divalent europium this gap depends on the code: VASP's is usually about 0.3 eV narrower than our DFT code's.", "That is with the moments along c, and is only an estimate, since a magnet's band edges may be other states in the two methods.", "The remaining notes are on the crystal's structure and ground state.", "r²SCAN can make the volume of a compound of divalent Eu 5% too small.", "r²SCAN puts europium's filled 4f states too high, so the real gap may be much wider than r²SCAN's.", "r²SCAN+rVV10 can choose the wrong magnetic order, or give one to a crystal that really has none."], "caution": "The crystal's structure or ground state is in some doubt; see the notes after the results.", "values": {"band_gap_eV": 2.51, "gap_type": "indirect", "valence_top_at": "X", "conduction_bottom_at": "Z", "least_direct_gap_eV": 2.55, "least_direct_gap_at": "Z", "band_gap_with_spin_orbit_eV": 2.27}, "structure": {"cell": {"a": 4.161, "c": 7.729}, "sites": [["Eu", "1a", 0, 0, 0], ["Eu", "1b", 0.5, 0.5, 0.332], ["H", "2c", 0.5, 0, 0.1758], ["I", "1a", 0, 0, 0.536], ["Br", "1b", 0.5, 0.5, 0.8643]], "relaxed_in": "r²SCAN+rVV10", "starting_structure": "a calculated one, made by putting other elements into a structure from the Materials Project or the Crystallography Open Database and relaxing it with the learned potential PET-OMat"}, "ground_state": {"method": "r²SCAN+rVV10", "program": "our DFT code", "energy_above_hull_meV_per_atom": 5, "band_gap_eV": 0.74, "band_gap_with_spin_orbit_eV": 0.5, "magnetic_order": "ferromagnetic"}, "notes_on_the_results": {"notes": ["Both edges belong to the majority spin.", "The gap with spin–orbit coupling is HSE06's, less the 0.24 eV that the coupling takes from the gap in r²SCAN+rVV10 on this structure.", "The remaining notes are on the crystal's structure and ground state.", "The crystal's strongest bonds, judged by their lengths, formed layers before its relaxation, and now form a three-dimensional network."]}, "run_times": {"this_property": ["Our DFT code, HSE06 single point with band energies (6 atoms, 75 k-points, bands at 7 k-points, spin-polarised): 21 s on 16 vCPUs (AMD EPYC)."]}}